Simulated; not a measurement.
{"formula": "Sr3CaIrO6", "space_group": "R-3c", "property": "vacancy", "of": {"defect": "Sr vacancy", "ends_as": "Ca on Sr's site, 4.9 Å from a vacancy of Ca", "charge": 0}, "method": {"name": "r²SCAN supercell, relaxed in a fixed cell", "program": "dft", "known_error": "In 25 pure metals the vacancy's energy was 0.3 eV from the measured one on average and up to 1.1 eV off, and five vacancies other than O's in compounds with a gap were 0.2 to 1.1 eV too low; no alloy or metallic compound was checked, and of magnetic compounds only two oxides, whose O vacancies were 0.3 and 0.9 eV too high."}, "notes": ["It is in a ferromagnetic supercell of 88 atoms that repeats every 11.5 Å.", "In the compound the chemical potential of Sr is at most its element's, and wherever it is lower, the vacancy costs less by as much.", "Only the neutral defect was calculated, though in a crystal with a gap a charged one may cost less.", "The values leave out spin–orbit coupling.", "The remaining notes are on the crystal's structure and ground state.", "The magnetic orders were compared without spin–orbit coupling, which is strong on Ir, and can change which is lowest.", "r²SCAN can choose the wrong magnetic order, or give one to a crystal that really has none."], "caution": "The crystal's structure or ground state is in some doubt; see the notes after the results.", "values": {"formation_energy_with_its_atom_put_in_its_element_eV": 5.54, "the_same_with_no_atom_moved_eV": 7.16, "element_as": "fcc Sr (space group Fm-3m, ferromagnetic in r²SCAN, unlike the real metal; the moments lower that metal by about 8 meV per Sr atom)", "change_of_net_moment_muB": 2.0}, "structure": {"cell": {"a": 9.743, "c": 11.459}, "sites": [["Sr", "18e", 0.3639, 0, 0.25], ["Ca", "6a", 0, 0, 0.25], ["Ir", "6b", 0, 0, 0], ["O", "36f", 0.0239, 0.1798, 0.3946]], "relaxed_in": "r²SCAN", "starting_structure": "a calculated one from the Materials Project"}, "ground_state": {"method": "r²SCAN", "program": "dft", "energy_above_hull_meV_per_atom": 0, "magnetic_order": "ferromagnetic"}, "notes_on_the_results": {"notes": ["A magnetic order or a slight distortion makes its Sr atoms unlike, and this is the cheapest that was calculated.", "Relaxing moves the nearest atoms: 8 O by between 0.24 Å inwards and 0.01 Å outwards. One Ca atom moves into the empty site and leaves its own, so the defect is an antisite, 4.9 Å from a vacancy of Ca. The distances that shorten by 0.4 Å or more, to under 3.6 Å, are 1 Ca–Sr from 8.40 to 3.58 Å, 1 Ca–Ca from 6.77 to 3.48 Å, 1 Ca–O from 6.84 to 2.44 Å, 1 Ca–O from 4.90 to 2.47 Å, 1 Ca–Ir from 7.37 to 3.25 Å, 1 Ca–O from 6.67 to 2.52 Å and 4 more, which may include new bonds.", "The crystal's gap in r²SCAN is 0.14 eV, and the vacancy leaves no level deep in it, and no free electrons or holes.", "A learned potential (PET-OMat) gave DFT its first guesses, and found no other low minimum by pushing the atoms around this vacancy. Eight further starting structures for DFT had a new bond between two of the vacancy's anions. Those gave no clearly lower form. The potential also relaxed nearby atoms of other elements into the empty site. Only its lowest result was a further starting structure for DFT, with one Ca moved in from 4.9 Å away, though the nearest Ca lies at 3.6 Å. That led to the lowest form. No run began with a new bond between the anions around the site that the Ca left, which might lower the form with the moved Ca. A form with the site still empty could persist behind a barrier, which wasn't calculated. Such a starting structure might lower another site too. Such a search can miss a still lower form. Also relaxed: Sr from its first guess, 0.56 eV higher (its largest move is O's 0.20 Å); another Sr from its first guess, 0.56 eV higher (its largest move is O's 0.20 Å); Sr from a starting structure with bonded anions, 4.52 eV higher (its largest move is O's 1.31 Å and its shortest new contact is O–O at 1.48 Å); another Sr from a starting structure with bonded anions, 4.55 eV higher; another Sr from a starting structure with bonded anions, 4.61 eV higher; another Sr from a starting structure with bonded anions, 4.72 eV higher; Sr from a starting structure with bonded anions, 4.88 eV higher; another Sr from a starting structure with bonded anions, 4.91 eV higher. Part of that comparison is only on the relaxation's coarser k-points.", "The remaining notes are on the crystal's structure and ground state.", "A distortion to a lower symmetry strains the crystal by up to 0.8% and shifts atoms by up to 0.03 Å, which is averaged out in the structure that is given.", "Without a U, the gap in r²SCAN of a compound with moments on an open d shell can be several times too narrow."]}, "run_times": {"this_property": ["The learned potential PET-OMat, relaxations of a supercell with a vacancy (87 atoms, 2 defect positions): 91 s on 16 vCPUs (AMD EPYC).", "r²SCAN relaxation in a fixed cell, 11 runs (87 atoms, 8 k-points, spin-polarised): from 2.0 min (7 steps) to 4.3 min (11 steps) on 16 vCPUs (AMD EPYC), summing to 37 min.", "r²SCAN single point, 24 runs (spin-polarised): from 23 s (22 atoms, 144 k-points) to 3.3 min (87 atoms, 36 k-points) on 16 vCPUs (AMD EPYC), summing to 32 min.", "r²SCAN single point (22 atoms, 32 k-points, spin-polarised): 27 s on 4 vCPUs (AMD EPYC).", "r²SCAN relaxation in a fixed cell, 2 runs (8 k-points, spin-polarised, 12 steps): 11 min (87 atoms) and 13 min (88 atoms) on 16 vCPUs (Intel Xeon).", "r²SCAN single point, 2 runs (87 atoms, 8 k-points, spin-polarised): 4.1 to 4.4 min each on 4 vCPUs (Intel Xeon).", "r²SCAN single point (87 atoms, 36 k-points, spin-polarised): 12 min on 16 vCPUs (Intel Xeon).", "Together these used 29 vCPU-hours.", "Its runs, timed or not, include those on the perfect crystal, but not any shared ones behind its element's energy.", "Besides those, the learned potential PET-OMat, relaxations with an atom of another element moved into the empty site: 13 min on 16 vCPUs (Intel Xeon), for 64 vacancies at once."]}}